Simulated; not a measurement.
{"formula": "CsNa2Cl3·2H2O", "space_group": "C2/c", "property": "large polarons", "method": {"name": "r²SCAN, by Fröhlich's model and Feynman's solution of it, from the band masses, the Born charges and the vibrations at Γ", "program": "dft", "known_error": "In our tests on six simple semiconductors and halides, the electrons' coupling lay within 20% of the value that follows from measurements in five (listed by Devreese, arXiv:cond-mat/0004497) and was half of it in CuCl (whose measured phonon we took from memory), and holes, edges of d or f bands and compounds of Pb, Bi or Po weren't tested."}, "notes": ["Masses are in electron masses, at the polar phonons' energy from each band edge, and α is the Fröhlich coupling. The model leaves out short-range forces, which can trap a carrier whatever its α.", "Here k is in the reciprocal vectors of the cell that is given.", "The remaining notes are on the crystal's structure and ground state.", "The gap in r²SCAN is typically 20 to 30% too narrow, by our tests."], "caution": "Some of these results are doubtful; see the notes after them.", "structure": {"cell": {"a": 17.054, "b": 5.806, "c": 10.627, "beta": 127.33}, "sites": [["Cs", "4c", 0.25, 0.25, 0], ["Na", "4a", 0, 0, 0], ["Na", "4e", 0, 0.335, 0.25], ["O", "8f", 0.1071, 0.2962, 0.1811], ["H", "8f", 0.1133, 0.4348, 0.1353], ["H", "8f", 0.1755, 0.251, 0.261], ["Cl", "4e", 0, 0.8199, 0.25], ["Cl", "8f", 0.1584, 0.2677, 0.5736]], "relaxed_in": "r²SCAN", "starting_structure": "a measured one from the Crystallography Open Database"}, "values": {"electron_frohlich_coupling": 3.99, "electron_polaron_binding_meV": 109, "electron_polaron_mass_m_e": 1.1, "hole_frohlich_coupling": null, "hole_polaron_binding_meV": null, "hole_polaron_mass_m_e": null, "mean_longitudinal_polar_phonon_meV": 26}, "ground_state": {"method": "r²SCAN", "program": "dft", "energy_above_hull_meV_per_atom": 0, "magnetic_order": "none"}, "notes_on_the_results": {"notes": ["ε∞ is 2.39 and ε₀ is 5.87, and 1/ε∞ − 1/ε₀, as a mean over directions, is 0.247. The longitudinal polar modes that screen most lie between 8 and 73 meV. One mean stands for them only roughly.", "Electrons, at Γ: the conductivity mass is 0.43, and α uses ⟨√m⟩² = 0.43. Summed over the polar modes, α is 3.99, and with a mean phonon of 26 meV the length √(ħ/2mω) is 18.6 Å. The polaron is bound by 109 meV, and its mass is 1.1.", "Holes, at the zone-boundary point k = (1, 0, 0): the conductivity mass is 2.3, and α uses ⟨√m⟩² = 4.2. Summed over the polar modes, α is 13.10, and with a mean phonon of 25 meV the length √(ħ/2mω) is 6.0 Å. The polaron is bound by 533 meV, and its mass is 4700. With the band's anisotropy, the coupling is taken to add to the polaron's mass as α = 18.61 would in a round band. By direction and band, the masses run from about 0.97 to 31 or more, so one mass stands for them only roughly. The polaron's binding and mass are unsure, since so strongly coupled a carrier may well trap itself and hop, which a large polaron's model doesn't describe. None of these numbers for the holes counts as a value, since in r²SCAN another valley at a point near k = (0.02, 0.17, −0.02), or a flat stretch of the band, lies within 0.05 eV of their edge, and the model leaves that out."]}, "run_times": {"this_property": ["r²SCAN DFPT Γ-point phonons, permittivity and Born charges with their ground state (24 atoms, 24 k-points, further k-points of its own for the field's response): 60 s on 16 vCPUs (Intel Xeon).", "r²SCAN single point with band energies, 4 runs (24 atoms, 24 k-points): from 13 s (bands at 44 k-points) to 26 s (bands at 105 k-points) on 16 vCPUs (Intel Xeon), summing to 78 s.", "r²SCAN single point with band energies (24 atoms, 24 k-points, bands at 8 k-points): 15 s on 4 vCPUs (Intel Xeon).", "Together these used 38 vCPU-minutes."]}}